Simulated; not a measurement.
{"formula": "SrAu2GeSe2S2", "space_group": "C2", "property": "large polarons", "method": {"name": "r²SCAN+rVV10, by Fröhlich's model and Feynman's solution of it, from the band masses, the Born charges and the vibrations at Γ, with the response to a field in r²SCAN", "program": "dft", "known_error": "In our tests on six simple semiconductors and halides, the electrons' coupling lay within 20% of the value that follows from measurements in five (listed by Devreese, arXiv:cond-mat/0004497) and was half of it in CuCl (whose measured phonon we took from memory), and holes, edges of d or f bands and compounds of Pb, Bi or Po weren't tested."}, "notes": ["Spin–orbit coupling is left out. Where an edge is made of the levels of Au or Se, other than s levels, it can change that carrier's mass severalfold, and the other values change with the mass.", "Masses are in electron masses, at the polar phonons' energy from each band edge, and α is the Fröhlich coupling. The model leaves out short-range forces, which can trap a carrier whatever its α.", "Here k is in the reciprocal vectors of the cell that is given."], "caution": "Some of these results are doubtful; see the notes after them.", "values": {"electron_frohlich_coupling": null, "electron_polaron_binding_meV": null, "electron_polaron_mass_m_e": null, "hole_frohlich_coupling": null, "hole_polaron_binding_meV": null, "hole_polaron_mass_m_e": null, "mean_longitudinal_polar_phonon_meV": null}, "structure": {"cell": {"a": 10.358, "b": 7.616, "c": 6.485, "beta": 128.1}, "sites": [["Sr", "2a", 0, 0, 0], ["Au", "2b", 0, 0.3077, 0.5], ["Au", "2b", 0, 0.694, 0.5], ["Ge", "2a", 0, 0.5133, 0], ["Se", "4c", 0.1757, 0.3285, 0.9761], ["S", "4c", 0.1581, 0.6838, 0.3571]], "relaxed_in": "r²SCAN+rVV10", "starting_structure": "a calculated one from the Open Quantum Materials Database"}, "ground_state": {"method": "r²SCAN+rVV10", "program": "dft", "energy_above_hull_meV_per_atom": 55, "magnetic_order": "none"}, "notes_on_the_results": {"notes": ["A polar vibration is so soft that the coupling depends on small errors in the forces. The lowest polar one lies at 26 cm⁻¹, and its kinetic energy is 71% Sr and 14% Au. Adding (2.5 meV)² to the square of each vibration's energy changes the coupling by more than our limit of 8%.", "ε∞ is 6.76 and ε₀ is 15.2, and 1/ε∞ − 1/ε₀, as a mean over directions, is 0.0790. The longitudinal polar modes that screen most lie between 4 and 41 meV. One mean stands for them only roughly. Of all this, only ε∞ counts as a value.", "Electrons, at Γ: the conductivity mass is 0.30, and α uses ⟨√m⟩² = 0.30. Summed over the polar modes, α is 1.68, and with a mean phonon of 11 meV the length √(ħ/2mω) is 34.2 Å. The polaron is bound by 18.8 meV, and its mass is 0.40. Another valley at the zone-boundary point k = (1, 0, 0), 0.12 eV further from the gap, is left out. None of these numbers for the electrons counts as a value, since they rest on that soft vibration.", "Holes, at the zone-boundary point k = (1, 0, 0): the conductivity mass is 0.53, and α uses ⟨√m⟩² = 0.63. Summed over the polar modes, α is 2.36, and with a mean phonon of 11 meV the length √(ħ/2mω) is 23.5 Å. The polaron is bound by 26.9 meV, and its mass is 0.99. With the band's anisotropy, the coupling is taken to add to the polaron's mass as α = 2.95 would in a round band. By direction and band, the masses run from about 0.32 to 2.5 or more, so one mass stands for them only roughly. None of these numbers for the holes counts as a value, since they rest on that soft vibration.", "The stiffness against its softest strain is too small, or too uncertain, to tell whether the structure is mechanically stable.", "With so narrow a calculated gap, ε∞ and a light band's mass can be far off, and the polarons' values with them.", "The remaining notes are on the crystal's structure and ground state.", "At its size, the gap in r²SCAN+rVV10 is typically 20 to 40% too narrow, by our tests, and can be under half the real one."]}, "run_times": {"this_property": ["r²SCAN+rVV10 finite-difference Γ-point phonons with their ground state, 2 runs (8 atoms): 2.2 min (108 k-points) and 9.2 min (500 k-points) on 16 vCPUs (Intel Xeon).", "r²SCAN DFPT permittivity and Born charges with their ground state (8 atoms, 108 k-points, further k-points of its own for the field's response): 46 s on 16 vCPUs (AMD EPYC).", "r²SCAN+rVV10 single point with band energies, 2 runs (8 atoms, 108 k-points, bands at 105 k-points): 18 to 19 s each on 16 vCPUs (Intel Xeon).", "r²SCAN+rVV10 single point with band energies, 2 runs (8 atoms, 108 k-points, bands at 5 k-points): 15 to 16 s each on 4 vCPUs (Intel Xeon).", "Together these used 3.5 vCPU-hours."]}}